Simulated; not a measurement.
{"formula": "Al5P3Se3", "space_group": "Pmm2", "property": "relaxed structure and formation energy", "method": {"name": "r²SCAN", "program": "dft", "known_error": "On compounds other than oxides and halides in our tests, it missed measured formation enthalpies by 0.06 eV per atom and volumes by 1.6% on average. Its competing phases and elements may have used any of our builds. Put on one zero, their energies agreed within 0.13 meV per atom in nine of ten, but about one magnetic run in fifty ended in another state."}, "notes": ["A learned potential took the relaxation's first steps, and DFT finished it. No distortion of lower symmetry was looked for, except any that an order of spins or orbitals brings, so the crystal may be unstable against one.", "The hull is built from a list of measured and predicted phases of these elements, in the same method. Most of those were relaxed by a learned potential and then loosely by DFT, which in a few left the potential's cell as it was.", "A label such as Al1 counts that element's sites, in the structure's order.", "The formation energy is relative to fcc Al, black P (measured enthalpies usually start from red P or else from white P, which lies higher) and trigonal Se.", "Our list of phases has no other structure of this formula, so none was compared.", "The gap in r²SCAN is typically 20 to 30% too narrow, by our tests."], "values": {"formation_energy_eV_per_atom": -0.859, "energy_above_hull_meV_per_atom": 5, "cohesive_energy_eV_per_atom": 4.1, "band_gap_eV": 1.24, "gap_is_direct": false, "least_direct_gap_eV": 1.33, "density_g_per_cm3": 3.11, "volume_Å3_per_atom": 22.54, "magnetic_order": "none", "dimensions_of_bonding": 3, "is_polar": true, "nearest_neighbours_Å": {"Al–Se": 2.32, "Al–P": 2.36}, "neighbours": {"Al1": "4 P at 2.38 Å [AlP₄ tetrahedron]", "Al2": "3 Se (1 at 2.32 and 2 at 2.44 Å) and 1 P at 2.39 Å [AlSe₃P tetrahedron, angles 104 to 111°]", "Al3": "3 P (1 at 2.36 and 2 at 2.37 Å) and 1 Se at 2.41 Å [AlP₃Se tetrahedron]", "P1 and P2": "4 Al at 2.36 to 2.39 Å", "Se1": "2 Al at 2.32 Å (108° apart)", "Se2": "3 Al (1 at 2.41 and 2 at 2.44 Å)"}, "shortest_distances_of_other_pairs_Å": {"Al–Al": 3.76}, "lowest_mixture_of_other_formulas": [{"formula": "AlP", "space_group": "F-43m", "share_of_atoms": 0.545, "formation_energy_eV_per_atom": -0.746, "structure_is_from": "the Materials Project"}, {"formula": "Al2Se3", "space_group": "Cc", "share_of_atoms": 0.455, "formation_energy_eV_per_atom": -1.006, "structure_is_from": "the Materials Project"}], "energy_above_that_mixture_meV_per_atom": 5}, "structure": {"cell": {"a": 3.866, "b": 11.598, "c": 5.53}, "sites": [["Al", "1a", 0, 0, 0], ["Al", "2g", 0, 0.3379, 0.0051], ["Al", "2h", 0.5, 0.1642, 0.4965], ["P", "1c", 0.5, 0, 0.7499], ["P", "2g", 0, 0.1679, 0.2482], ["Se", "1b", 0, 0.5, 0.2512], ["Se", "2h", 0.5, 0.3387, 0.7344]], "relaxed_in": "r²SCAN", "before_relaxation": {"source": "a calculated one, made by putting other elements into a structure from the Materials Project or the Crystallography Open Database and relaxing it with the learned potential PET-OMat", "space_group": "Pmm2", "cell": {"a": 3.892, "b": 11.663, "c": 5.569}, "sites": [["Al", "1a", 0, 0, 0], ["Al", "2g", 0, 0.337, 0.0047], ["Al", "2h", 0.5, 0.1635, 0.4965], ["P", "1c", 0.5, 0, 0.7509], ["P", "2g", 0, 0.1675, 0.2486], ["Se", "1b", 0, 0.5, 0.2506], ["Se", "2h", 0.5, 0.3396, 0.7325]]}}, "notes_on_the_results": {"notes": ["Through its 4 P, Al1 shares corners with 12 Al (Al–P–Al 109 to 111°). Through its 1 P and 3 Se, Al2 shares corners with 8 Al (Al–Se/P–Al 104 to 111°). Through its 3 P and 1 Se, Al3 shares corners with 11 Al (Al–P/Se–Al 107 to 110°).", "The relaxed crystal is itself among the listed phases, one from Alexandria.", "No moments survive from a start with parallel spins.", "The band gap is indirect, from Γ to the zone-boundary point k = (0.5, 0.5, 0). The least direct gap lies at Γ. Here k is in the reciprocal axes of the conventional cell."]}, "run_times": {"relaxation_and_ground_state": ["The learned potential PET-MAD, first guess at the structure, which DFT may not use (11 atoms): 10 s on 4 vCPUs (AMD EPYC).", "r²SCAN single point, 2 runs (11 atoms): 15 s (32 k-points, spin-polarised) and 21 s (160 k-points) on 4 vCPUs (AMD EPYC).", "r²SCAN relaxation (11 atoms, 32 k-points, 4 steps): 18 s on 4 vCPUs (AMD EPYC).", "r²SCAN single point with band energies, 4 runs (11 atoms, 32 k-points): from 9 s (bands at 10 k-points) to 26 s (bands at 80 k-points) on 4 vCPUs (AMD EPYC), summing to 58 s.", "Together these used 8.1 vCPU-minutes."]}}